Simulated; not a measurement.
{"formula": "CaPtSi", "space_group": "P2_13", "property": "band gap", "method": {"name": "HSE06, without phonons or spin–orbit coupling", "program": "dft", "known_error": "In our tests HSE06 closed several narrow gaps, of up to 0.3 eV, and an optical one of 0.75 eV. A zero can also be false where the real crystal has a lower symmetry."}, "caution": "The crystal's structure or ground state is in some doubt; see the notes after the results.", "values": {"band_gap_eV": 0.0, "band_gap_with_spin_orbit_eV": null}, "structure": {"cell": {"a": 6.344}, "sites": [["Ca", "4a", 0.1239, 0.1239, 0.1239], ["Pt", "4a", 0.8295, 0.8295, 0.8295], ["Si", "4a", 0.4172, 0.4172, 0.4172]], "relaxed_in": "r²SCAN", "starting_structure": "a calculated one from the Materials Project"}, "ground_state": {"method": "r²SCAN", "program": "dft", "energy_above_hull_meV_per_atom": 0, "band_gap_eV": 0.0, "band_gap_with_spin_orbit_eV": 0.0, "magnetic_order": "none"}, "notes_on_the_results": {"notes": ["HSE06 with spin–orbit coupling wasn't run, since so plain a metal would have no gap with it either.", "The remaining notes are on the crystal's structure and ground state.", "Only estimates put some other structures of this formula higher, so one may still be lower. They rest partly on a stored DFT result in the DFT code's r²SCAN+rVV10, shifted by a fit to the scale of the DFT code's r²SCAN, and partly on a structure that a learned potential relaxed, and DFT didn't."]}, "run_times": {"this_property": ["HSE06 single point with band energies (12 atoms, 54 k-points, bands at 2 k-points): 51 s on 16 vCPUs (Intel Xeon)."]}}